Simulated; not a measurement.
{"formula": "Na3SbTe3", "space_group": "P2_13", "property": "refractive index and optical absorption", "method": {"name": "r²SCAN+rVV10 by independent particles, moved to HSE06's gap, without excitons, local fields, phonons or spin–orbit coupling", "program": "dft", "known_error": "In our tests on 54 crystals with direct gaps over 1.2 eV, it missed the refractive index measured below the gap by 3% on average, while Abbe numbers were about a quarter too high, and absorption near the edge was often only half the measured."}, "notes": ["If p, d or f levels of Sb and Te form a band edge, spin–orbit coupling mixes them, which can brighten a weak or forbidden transition, though not one that parity forbids.", "The onsets share the error of HSE06's gap. In our tests on 150 semiconductors to which it gave 1 to 4 eV, HSE06 missed the measured gap by 0.3 eV on average, and was up to about 1 eV too narrow in ionic ones.", "Coordinates of k are in the reciprocal axes of the conventional cell.", "The remaining notes are on the crystal's structure and ground state.", "The gap in r²SCAN+rVV10 is typically 20 to 30% too narrow, by our tests.", "With spin–orbit coupling a gap in r²SCAN+rVV10 is usually too narrow, so it needn't be nearer the real one than the gap without."], "caution": "Some of these results are doubtful; see the notes after them.", "values": {"refractive_index_at_long_wavelengths": 2.77, "electronic_permittivity": 7.66, "refractive_index_at_589_nm": 4.23, "abbe_number": null, "onset_of_direct_absorption_at_1_per_μm_eV": 2.12, "onset_above_band_gap_eV": 0.05, "onset_of_direct_absorption_at_10_per_μm_eV": 2.14, "direct_absorption_at_589_nm_per_μm": 0, "efficiency_of_an_ideal_solar_cell_0.5_μm_thick_by_direct_absorption_percent": 19.7}, "structure": {"cell": {"a": 9.531}, "sites": [["Na", "4a", 0.068, 0.068, 0.068], ["Na", "4a", 0.5781, 0.5781, 0.5781], ["Na", "4a", 0.8376, 0.8376, 0.8376], ["Sb", "4a", 0.288, 0.288, 0.288], ["Te", "12b", 0.0079, 0.2468, 0.3695]], "relaxed_in": "r²SCAN+rVV10", "starting_structure": "a calculated one from the Materials Project"}, "ground_state": {"method": "r²SCAN+rVV10", "program": "dft", "energy_above_hull_meV_per_atom": 9, "magnetic_order": "none"}, "notes_on_the_results": {"notes": ["Every transition is moved up by 0.35 eV, which makes the least direct gap 2.12 eV, as in HSE06. The band gap in HSE06 is 2.07 eV, and without phonons nothing is absorbed between the two.", "The transition across r²SCAN+rVV10's least direct gap, at a point near k = (0.41, 0.27, 0.02), is weak: its Kane energy 2|p|²/m is 0.38 eV, as a mean over polarisations. The first transition at that point whose mean Kane energy is 1 eV or more lies 0.48 eV higher. But absorption is strong just above that gap, so the transition across the least direct gap doesn't describe the edge.", "Up to 9 eV, the mean ε₂, smoothed by 0.1 eV, has peaks of 9.4 at 2.6 eV, 6.3 at 4.1 eV and 8.7 at 6.2 eV.", "The index rises by 0.1001 from 656 to 486 nm, for an Abbe number of 32.9, which doesn't count, since the crystal absorbs at or near those wavelengths.", "Sunlight (AM1.5G) offers 13.0 mA/cm² above the band gap of 2.07 eV, of which a film 500 nm thick on a mirror, with no reflection at its front, absorbs 12.1. With only the radiative loss of a perfect absorber with that gap, a film's efficiency would be 19.7%.", "Spin–orbit coupling, which is left out, narrows the least direct gap by 0.23 eV, and may move the onsets by as much. The absorption at 589 nm could then be much stronger.", "The remaining notes are on the crystal's structure and ground state.", "The ground state's band edges weren't searched for again with spin–orbit coupling, so its gap with that may be too wide."]}, "run_times": {"this_property": ["HSE06 single point with band energies (28 atoms, 3×3×3 k-mesh, bands at 7 k-points): 91 s on 32 vCPUs (AMD EPYC).", "r²SCAN+rVV10 single point with independent-particle optics (28 atoms, 3×3×3 k-mesh, 330 bands, k·p interpolation between the k-points): 2.8 min on 4 vCPUs (AMD EPYC).", "r²SCAN+rVV10 single point with independent-particle optics (28 atoms, 3×3×3 k-mesh, 1 k-point for the optics, 53 empty bands): 93 s on 4 vCPUs (AMD EPYC).", "Together these used 66 vCPU-minutes."]}}